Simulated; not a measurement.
{"series": "Capture at the (+3/+2) level of S_C in diamond, alone and with a neighbouring defect", "what_changes": "the neighbour", "about": "These values are gathered from the members' own records, and the series may have further members that aren't given here. A pair of members is compared in the methods that have both. The methods disagree on it if two put it in opposite orders, each by more than any stated margin, and it's otherwise too close to tell if one is within that margin. Signs are counted likewise. A percentage is null where the mean size is within the margin. Agreement between methods doesn't show that they're right.", "quantities": [{"quantity": "the level above the valence band, in eV", "methods_and_checks": ["DFT, in supercells of 120 to 224 sites, with the screened hybrid HSE06, r²SCAN with 1/ε∞ of exact exchange (DD-r²SCAN), the middle-range hybrid HISS and plain r²SCAN. Each has its own band edges and its own curves, along the line between the two charges' minima. A small v is a vacancy. HSE06's levels passed their lab check, missing 55 measured ones, mostly in Si, Ge and GaN, by 0.13 eV on average (10% of the gap), while HISS's and r²SCAN's failed it. HSE06's differences within a host missed by 0.14 eV, nearly their own mean size, its only three in oxides were about 0.4 eV too shallow, and no gate oxide or silicon nitride was checked."], "members": [{"member": "S_C–S_C", "note": "Its own record has further notes. It's outside the gap in r²SCAN.", "HSE06": 0.19, "DD-r²SCAN": 0.43, "HISS": 0.52, "r²SCAN": -0.16}, {"member": "As_C–S_C", "note": "Its own record has further notes.", "HSE06": 0.79, "DD-r²SCAN": 0.87, "HISS": 1.15, "r²SCAN": 0.26}], "agreement": {"margin": 0.03, "all methods": {"on_each_member's_sign": {"agree": 1, "disagree": 1}, "on_each_pair's_order": {"agree": 1, "disagree": 0}}, "DD-r²SCAN against HSE06": {"on_each_member's_sign": {"agree": 2, "disagree": 0}, "on_each_pair's_order": {"agree": 1, "disagree": 0}, "mean_difference": 0.16, "mean_absolute_difference_as_percent_of_the_mean_size": 32.7, "mean_absolute_difference_in_changes_between_members_as_percent_of_their_mean_size": 26.7}, "HISS against HSE06": {"on_each_member's_sign": {"agree": 2, "disagree": 0}, "on_each_pair's_order": {"agree": 1, "disagree": 0}, "mean_difference": 0.345, "mean_absolute_difference_as_percent_of_the_mean_size": 70.4, "mean_absolute_difference_in_changes_between_members_as_percent_of_their_mean_size": 5.0}, "r²SCAN against HSE06": {"on_each_member's_sign": {"agree": 1, "disagree": 1}, "on_each_pair's_order": {"agree": 1, "disagree": 0}, "mean_difference": -0.44, "mean_absolute_difference_as_percent_of_the_mean_size": 89.8, "mean_absolute_difference_in_changes_between_members_as_percent_of_their_mean_size": 30.0}}}, {"quantity": "the mean of the two charges' relaxation energies, in eV", "methods_and_checks": ["DFT, in supercells of 120 to 224 sites, with the screened hybrid HSE06, r²SCAN with 1/ε∞ of exact exchange (DD-r²SCAN), the middle-range hybrid HISS and plain r²SCAN. Each has its own band edges and its own curves, along the line between the two charges' minima. A small v is a vacancy. These missed their lab check: 20 in HSE06, mostly in GaN, were too large by 0.17 eV on average (53% of their mean), as an offset and not a factor, though changes within a host were good to 28%."], "members": [{"member": "S_C–S_C", "note": "Its own record has further notes.", "HSE06": 0.38, "DD-r²SCAN": 0.37, "HISS": 0.41, "r²SCAN": 0.33}, {"member": "As_C–S_C", "note": "Its own record has further notes.", "HSE06": 0.69, "DD-r²SCAN": 0.7, "HISS": 0.73, "r²SCAN": 0.66}], "agreement": {"margin": 0.03, "all methods": {"on_each_member's_sign": {"agree": 2, "disagree": 0}, "on_each_pair's_order": {"agree": 1, "disagree": 0}}, "DD-r²SCAN against HSE06": {"on_each_member's_sign": {"agree": 2, "disagree": 0}, "on_each_pair's_order": {"agree": 1, "disagree": 0}, "mean_difference": 0.0, "mean_absolute_difference_as_percent_of_the_mean_size": 1.9, "mean_absolute_difference_in_changes_between_members_as_percent_of_their_mean_size": 6.5}, "HISS against HSE06": {"on_each_member's_sign": {"agree": 2, "disagree": 0}, "on_each_pair's_order": {"agree": 1, "disagree": 0}, "mean_difference": 0.035, "mean_absolute_difference_as_percent_of_the_mean_size": 6.5, "mean_absolute_difference_in_changes_between_members_as_percent_of_their_mean_size": 3.2}, "r²SCAN against HSE06": {"on_each_member's_sign": {"agree": 2, "disagree": 0}, "on_each_pair's_order": {"agree": 1, "disagree": 0}, "mean_difference": -0.04, "mean_absolute_difference_as_percent_of_the_mean_size": 7.5, "mean_absolute_difference_in_changes_between_members_as_percent_of_their_mean_size": 6.5}}}, {"quantity": "the classical barrier to capturing a hole, in eV, where the level is in the gap and the curves give one under 2.5", "methods_and_checks": ["DFT, in supercells of 120 to 224 sites, with the screened hybrid HSE06, r²SCAN with 1/ε∞ of exact exchange (DD-r²SCAN), the middle-range hybrid HISS and plain r²SCAN. Each has its own band edges and its own curves, along the line between the two charges' minima. A small v is a vacancy. These missed their lab check: half of 16 in HSE06 were 0.12 to 2.3 eV where the measured activation energy is under 0.09, so a high one doesn't show that the real capture is slow."], "members": [{"member": "S_C–S_C", "note": "Its own record has further notes.", "HSE06": 0.03, "DD-r²SCAN": 0.0, "HISS": 0.01}, {"member": "As_C–S_C", "note": "Its own record has further notes.", "HSE06": 0.01, "DD-r²SCAN": 0.03, "r²SCAN": 0.06}]}]}